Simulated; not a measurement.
{"formula": "Zr4CuZn", "space_group": "P4/mcc", "property": "optical response and colour of a metal", "method": {"name": "r²SCAN", "program": "dft", "known_error": "In our tests on 21 metals, its reflectance near 633 nm missed the measured one by 4 percentage points in the median, but by 19 to 28 in copper, TiN and AuAl₂, and in an earlier test by 38 in VN."}, "notes": ["The spectrum is that of independent particles, without local fields or spin–orbit coupling. The free electrons' damping isn't calculated, but taken as 0.1 eV. The transitions between bands are smeared by 0.1 eV, and their lifetimes, which would smooth peaks and dips, are left out.", "A reflectance is a flat surface's at normal incidence, and the colour is that of its mirror reflection in daylight. They and ε are means over polarisations. The film is free-standing and has that mean ε, and the sunlight is AM1.5G. The sphere is far smaller than the wavelength, and a value for a range is a mean over photon energy.", "The lowest plasmon is taken as the first energy at which ε₁ rises through zero with an ε₂ under 2, or under 5 if that zero is sharp. The strongest peak of energy loss can lie far higher. Over 8 eV ε₁ often grazes zero, so the plasmon can be many eV wide, and another zero could have counted. Its energy hasn't been tested against measurement."], "values": {"unscreened_plasma_energy_of_free_electrons_eV": 2.7, "least_unscreened_plasma_energy_over_polarisations_eV": 2.56, "polarisation_of_plasmon_and_onset": "none, as they are those of the mean ε", "lowest_plasmon_eV": 16.05, "interband_onset_eV": null, "reflectance_percent": {"450 nm": 53, "550 nm": 59, "633 nm": 62, "650 nm": 63}, "permittivity_at_633_nm": {"ε1": -7.3, "ε2": 19}, "interband_ε2": {"0.5 eV": 100, "0.75 eV": 62, "1 eV": 49, "1.25 eV": 44, "1.5 eV": 33, "2 eV": 18, "3 eV": 14, "5 eV": 7.5}, "plasmonic_quality_−ε1/ε2_at_633_nm": 0.39, "colour_CIELAB": {"L*": 81, "a*": 0, "b*": 4, "C*": 4}, "sunlight_absorbed_by_an_opaque_piece_percent": 35, "daylight_through_a_10_nm_film_percent": 23, "width_of_hyperbolic_range_eV": 0.0, "absorption_of_a_small_sphere_in_water_um2_per_um3": {"400 to 700 nm": 17, "700 to 1350 nm": 3.9}, "mean_interband_ε2_from_800_to_2500_nm": 54}, "structure": {"cell": {"a": 6.896, "c": 4.919}, "sites": [["Zr", "8m", 0.1518, 0.3419, 0], ["Cu", "2a", 0, 0, 0.25], ["Zn", "2c", 0.5, 0.5, 0.25]], "relaxed_in": "r²SCAN", "starting_structure": "a calculated one from the Alexandria database"}, "ground_state": {"method": "r²SCAN", "program": "dft", "energy_above_hull_meV_per_atom": 21, "magnetic_order": "none"}, "notes_on_the_results": {"notes": ["The free electrons' plasma energy is 2.70 eV (2.8 across c and 2.6 along c). With the transitions between bands, the lowest plasmon lies at 16.05 eV, where the mean ε₁ rises through zero and ε₂, with the free electrons' part, is 0.46.", "The mean ε₂ of the transitions between bands is already over 1 at 0.3 eV, the lowest energy that is looked at, so no onset is given. A clear window, in which it stays under 1 just above the plasmon, is looked for only where the plasmon lies under 5 eV.", "At 633 nm, depending on the polarisation, it reflects 63% across c and 60% along c, a contrast of 3 points.", "The absorption of a small sphere of it in water has no strong, clear peak between 0.5 and 5 eV, but rises to 71 μm² per μm³ by 5 eV. The sphere's plasmon needs ε₁ near −3.5 and a small ε₂.", "From 6.59 eV to 7.93 eV, ε₁ is negative for one polarisation and positive for another, and that is the widest of several such stretches. But to count as hyperbolic it has to be larger in size than ε₂ in both, and no such range is 0.05 eV wide. Within that stretch it comes nearest at 6.84 eV, where ε is 0.61 + 4.3i across c and −2.3 + 2.3i along c.", "The remaining notes are on the crystal's structure and ground state.", "Another structure of this formula, one from OQMD in space group P4/mmm, lies 10 meV per atom below the crystal."]}, "run_times": {"this_property": ["r²SCAN single point with independent-particle optics (12 atoms, 250 k-points, 189 bands, k·p interpolation between the k-points): 1.7 min on 4 vCPUs (AMD EPYC)."]}}